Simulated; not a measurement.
{"formula": "SrCuVTe3", "space_group": "P2_1/m", "property": "band gap", "method": {"name": "HSE06, without phonons or spin–orbit coupling", "program": "dft", "known_error": "In our tests on 44 magnetic insulators of 3d metals, HSE06 missed the measured gap, mostly an edge of absorption, by 0.7 eV on average, and was usually too wide."}, "notes": ["The least direct gap is taken within one spin.", "Spin–orbit coupling, which is left out, may narrow or close this gap.", "In our tests on 257 tellurides, it took 0.2 eV off the gap in the median, and up to 0.6.", "HSE06's band edges were sought on its k-mesh, at points where the ground state's bands lie at or near their edges, and where its own levels pointed to a narrower gap. So a place that symmetry doesn't fix is usually taken from those bands, and is only rough.", "HSE06 can open a false gap in a magnetic chalcogenide, pnictide or intermetallic compound of V, Cr, Fe, Co or Ni that is really a metal, or make a real gap far too wide: in one of our tests three times the measured one.", "HSE06 with spin–orbit coupling isn't set up here for magnets.", "Coordinates of k are in the reciprocal axes of the conventional cell.", "The remaining notes are on the crystal's structure and ground state.", "r²SCAN+rVV10 can give a metal moments that are too large, or that the real one lacks, and can choose the wrong order."], "structure": {"cell": {"a": 8.366, "b": 4.171, "c": 9.553, "beta": 106.06}, "sites": [["Sr", "2e", 0.2076, 0.25, 0.2525], ["Cu", "2e", 0.0753, 0.25, 0.5828], ["V", "2e", 0.682, 0.25, 0.1638], ["Te", "2e", 0.106, 0.25, 0.8626], ["Te", "2e", 0.5497, 0.25, 0.8567], ["Te", "2e", 0.7513, 0.25, 0.4629]], "relaxed_in": "r²SCAN+rVV10", "starting_structure": "a calculated one from the Open Quantum Materials Database"}, "values": {"band_gap_eV": 0.46, "gap_type": "indirect", "valence_top_at": "near k = (0, 0.08, 0)", "conduction_bottom_at": "near k = (0.08, 0.23, −0.52)", "least_direct_gap_eV": 0.59, "least_direct_gap_at": "near k = (0.01, 0.1, −0.04)", "band_gap_with_spin_orbit_eV": null}, "ground_state": {"method": "r²SCAN+rVV10", "program": "dft", "energy_above_hull_meV_per_atom": 69, "band_gap_eV": 0.0, "band_gap_with_spin_orbit_eV": 0.0, "magnetic_order": "ferromagnetic"}, "notes_on_the_results": {"notes": ["Both edges belong to the majority spin."]}, "run_times": {"this_property": ["HSE06 single point with band energies, 4 runs (12 atoms, 48 k-points, spin-polarised): from 1.9 min (bands at 5 k-points) to 2.1 min (bands at 8 k-points) on 16 vCPUs, summing to 8.0 min.", "HSE06 single point with band energies (12 atoms, 48 k-points, bands at 8 k-points, spin-polarised): 72 s on 32 vCPUs (AMD EPYC).", "PBEsol+U single point, 2 runs (12 atoms, 12 k-points, spin-polarised): 10 s each on 4 vCPUs (AMD EPYC).", "PBEsol+U search for the lowest filling of the orbitals (12 atoms, 12 k-points, spin-polarised, light settings): 10 s on 4 vCPUs (AMD EPYC).", "Together these used 2.8 vCPU-hours."]}}